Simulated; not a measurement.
{"formula": "TaCoRuIn", "space_group": "F-43m", "property": "relaxed structure and formation energy", "method": {"name": "r²SCAN", "program": "dft", "known_error": "On magnetic metals in our tests, it missed measured formation enthalpies by 0.08 eV per atom and volumes by 2% on average. Its competing phases and elements may have used any of our builds. Put on one zero, their energies agreed within 0.13 meV per atom in nine of ten, but about one magnetic run in fifty ended in another state."}, "notes": ["A learned potential took the relaxation's first steps, and DFT finished it. No distortion of lower symmetry was looked for, except any that an order of spins or orbitals brings, so the crystal may be unstable against one.", "The values with spin–orbit coupling rest on a further run, with no atom moved and the spins started along c. All the others leave it out.", "The hull is built from a list of measured and predicted phases of these elements, in the same method. Most of those were relaxed by a learned potential and then loosely by DFT, which in a few left the potential's cell as it was.", "In our tests the cohesive energies of 22 transition metals missed by 0.4 eV per atom on average, and a compound carries its elements' errors in proportion.", "The states at the Fermi level are averaged over about 0.1 eV.", "Our list of phases has no other structure of this formula, so none was compared.", "r²SCAN puts the magnetic metals Cr, Fe and Co too low in energy beside many of their compounds, so one that has been made can seem unstable, most of all where that element is among its competing phases. In our tests, the formation energies of CoSb, Co₂P, Zr₂Co, HfCo₂, FeGe, FeSi and Cr₃Si lay about 0.1 to 0.2 eV per atom above measured ones, but those of Pt's alloys with Cr or Fe (CrPt₃, FePt, FePt₃ and Fe₃Pt) lay about as far below.", "r²SCAN can give a metal moments that are too large, or that the real one lacks, and can choose the wrong order."], "values": {"formation_energy_eV_per_atom": -0.23, "energy_above_hull_meV_per_atom": 58, "cohesive_energy_eV_per_atom": 5.57, "band_gap_eV": 0.0, "states_at_fermi_level_per_eV_per_atom": 0.37, "unenhanced_sommerfeld_coefficient_mJ_per_K2_per_mol_of_atoms": 0.88, "density_g_per_cm3": 12.36, "volume_Å3_per_atom": 15.31, "magnetic_order": "antiferromagnetic", "kind_of_order_is_decided_in_this_method": true, "net_moment_μB_per_formula_unit": 0.0, "formation_energy_with_spin_orbit_eV_per_atom": -0.233, "band_gap_with_spin_orbit_eV": 0.0, "states_at_fermi_level_with_spin_orbit_per_eV_per_atom": 0.37, "dimensions_of_bonding": 3, "is_polar": false, "nearest_neighbours_Å": {"Co–In": 2.71, "Ta–Co": 2.71, "Ta–Ru": 2.71}, "neighbours": {"Ta": "4 Ru at 2.71 Å, 4 Co at 2.71 Å and 6 In at 3.13 Å", "Co": "4 Ta at 2.71 Å, 4 In at 2.71 Å and 6 Ru at 3.13 Å", "Ru": "4 Ta at 2.71 Å, 4 In at 2.71 Å and 6 Co at 3.13 Å", "In": "4 Co at 2.71 Å, 4 Ru at 2.71 Å and 6 Ta at 3.13 Å"}, "lowest_mixture_of_other_formulas": [{"formula": "Co2TaIn", "space_group": "Fm-3m", "share_of_atoms": 0.5, "formation_energy_eV_per_atom": -0.143, "structure_is_by_analogy": true}, {"formula": "Ru2TaIn", "space_group": "Fm-3m", "share_of_atoms": 0.5, "formation_energy_eV_per_atom": -0.432, "structure_is_from": "the Materials Project"}], "energy_above_that_mixture_meV_per_atom": 58}, "structure": {"cell": {"a": 6.257}, "sites": [["Ta", "4a", 0, 0, 0], ["Co", "4c", 0.25, 0.25, 0.25], ["Ru", "4d", 0.75, 0.75, 0.75], ["In", "4b", 0.5, 0.5, 0.5]], "relaxed_in": "r²SCAN", "before_relaxation": {"source": "a calculated one from the Open Quantum Materials Database", "space_group": "F-43m", "cell": {"a": 6.285}, "sites": [["Ta", "4a", 0, 0, 0], ["Co", "4c", 0.25, 0.25, 0.25], ["Ru", "4d", 0.75, 0.75, 0.75], ["In", "4b", 0.5, 0.5, 0.5]]}}, "notes_on_the_results": {"notes": ["The formation energy is relative to bcc Ta, ferromagnetic fcc Co (lower in r²SCAN than its usual form), hcp Ru and tetragonal In."]}, "run_times": {"relaxation_and_ground_state": ["The learned potential PET-OMat, first guess at the structure, which DFT may not use (4 atoms): 12 s on 4 vCPUs (AMD EPYC).", "r²SCAN single point, 7 runs: from 7 s (4 atoms, 9×9×9 k-mesh, light settings) to 62 s (8 atoms, 720 k-points, spin-polarised) on 4 vCPUs (Intel Xeon), summing to 3.4 min.", "r²SCAN single point (16 atoms, 256 k-points, spin-polarised, light settings): 10 s on 16 vCPUs (AMD EPYC).", "r²SCAN relaxation (4 atoms, 9×9×9 k-mesh, spin-polarised, 2 steps): 14 s on 4 vCPUs (Intel Xeon).", "r²SCAN relaxation (4 atoms, 15×15×15 k-mesh, spin-polarised, 3 steps): 20 s on 16 vCPUs (Intel Xeon).", "r²SCAN single point with band energies (8 atoms, 720 k-points, bands at 186 k-points, spin-polarised): 47 s on 16 vCPUs (Intel Xeon).", "r²SCAN single point with density of states (8 atoms, 245 k-points, 1,960-point k-mesh for the density of states, spin-polarised): 31 s on 16 vCPUs (Intel Xeon).", "r²SCAN+SOC single point with density of states (8 atoms, 245 k-points, 1,960-point k-mesh for the density of states): 41 s on 16 vCPUs (Intel Xeon).", "Together these used 55 vCPU-minutes."]}}